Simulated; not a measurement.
{"formula": "C4H12BrP", "space_group": "P6_3mc", "property": "relaxed structure and formation energy", "method": {"name": "r²SCAN+rVV10", "program": "dft", "known_error": "On molecular and organic crystals with hydrogen in our tests, none with a Hubbard U, it put 14 formation energies 0.1 eV per atom below their measured enthalpies, and made volumes 5% too small, on average. Its competing phases and elements may have used any of our builds. Put on one zero, their energies agreed within 0.13 meV per atom in nine of ten, but about one magnetic run in fifty ended in another state."}, "notes": ["The hull is built from a list of measured and predicted phases of these elements, in the same method. Most of those were relaxed by a learned potential and then loosely by DFT, which in a few left the potential's cell as it was.", "The formation energy leaves out zero-point energy, which matters with so much hydrogen.", "The cohesive energy is relative to free atoms, and not to free molecules.", "The groups are judged by their atoms' distances, and leave out bonds to metals.", "A label such as C1 counts that element's sites, in the structure's order.", "Our list of phases has no other structure of this formula, so none was compared.", "In a crystal of molecules, the gap in r²SCAN+rVV10 was typically 35 to 45% narrower than by G₀W₀ in our tests."], "structure": {"cell": {"a": 6.968, "c": 9.655}, "sites": [["C", "2b", "1/3", "2/3", 0], ["C", "6c", 0.1935, 0.8065, 0.2454], ["H", "6c", 0.1944, 0.8056, 0.3586], ["H", "6c", 0.4187, 0.5813, 0.9628], ["H", "12d", 0.0238, 0.3065, 0.2062], ["P", "2b", "1/3", "2/3", 0.1854], ["Br", "2b", "1/3", "2/3", 0.5936]], "relaxed_in": "r²SCAN+rVV10", "before_relaxation": {"source": "a measured one from the Crystallography Open Database", "space_group": "P6_3mc", "cell": {"a": 7.022, "c": 10.032}, "sites": [["C", "2b", "1/3", "2/3", 0], ["C", "6c", 0.1951, 0.8049, 0.2201], ["H", "6c", 0.1924, 0.8076, 0.31], ["H", "6c", 0.4078, 0.5922, 0.9593], ["H", "12d", 0.0484, 0.32, 0.1805], ["P", "2b", "1/3", "2/3", 0.1693], ["Br", "2b", "1/3", "2/3", 0.5659]]}}, "values": {"formation_energy_eV_per_atom": -0.288, "energy_above_hull_meV_per_atom": 0, "cohesive_energy_eV_per_atom": 3.84, "band_gap_eV": 4.92, "gap_is_direct": false, "least_direct_gap_eV": 4.95, "density_g_per_cm3": 1.4, "volume_Å3_per_atom": 11.28, "magnetic_order": "none", "covalent_groups_of_non_metals_per_formula_unit": {"C4H12P": 1}, "dimensions_of_bonding": 0, "is_polar": true, "nearest_neighbours_Å": {"C–H": 1.09, "C–P": 1.78, "H–Br": 2.81}, "neighbours": {"C1 and C2": "3 H at 1.09 Å and 1 P at 1.78 to 1.79 Å", "H1, H2 and H3": "1 C at 1.09 Å", "P": "4 C (3 at 1.78 and 1 at 1.79 Å)", "Br": "9 H (6 at 2.81 and 3 at 2.82 Å)"}, "lowest_mixture_of_other_formulas": [{"formula": "CH4", "space_group": "I-43m", "share_of_atoms": 0.625, "formation_energy_eV_per_atom": -0.258, "structure_is_from": "the Materials Project"}, {"formula": "C3H9P2Br3", "space_group": "P2_1/c", "share_of_atoms": 0.315, "formation_energy_eV_per_atom": -0.291, "structure_is_from": "the Materials Project"}, {"formula": "C", "share_of_atoms": 0.042}, {"formula": "P", "share_of_atoms": 0.018}], "energy_above_that_mixture_meV_per_atom": -36}, "measured": ["Measured at 295 K: a = 7.022 Å and c = 10.032 Å (Gawraczyński et al., CrystEngComm, 2024; COD 7248509). The relaxed volume is 5.2% smaller. In the measured cell, the relaxed fractional coordinates put every atom but H within 0.20 Å of its measured place, and every H within 0.29 Å. A measured place of H is often rough, above all where it was found with X-rays, which hardly see H and put it too near the atom that it is bonded to. One P atom's 4 nearest C in the measured crystal lie at a mean of 1.74 Å, and in the relaxed one the same atoms lie at a mean of 1.79 Å. Either the calculation or the measurement may be at fault, since published coordinates are often much less sure than the cell.", "Measured: volume 11.90 Å³/atom (295 K, diffraction)."], "notes_on_the_results": {"notes": ["DFT reaches this structure both by itself and after a learned potential has taken the relaxation's first steps. No distortion of lower symmetry was looked for, except any that an order of spins or orbitals brings, so the crystal may be unstable against one.", "Its volume ends 5% smaller than in the measured structure from which it began. The calculation leaves out thermal and zero-point expansion.", "The strongest bonds, judged by their lengths, form separate C₄H₁₂P groups and single Br atoms, and the shortest contact between those is H–H at 2.30 Å. That joins two of one kind of part, and not parts of different kinds. Between atoms other than H it is C–Br at 3.76 Å.", "The formation energy is relative to graphite, H₂ molecules, black P (measured enthalpies usually start from red P or else from white P, which lies higher) and solid Br₂.", "The relaxed crystal is itself among the listed phases, and the Materials Project or the COD lists a sample in its space group.", "No moments survive from a start with parallel spins.", "The band gap is indirect, from K to Γ. The least direct gap lies at Γ."]}, "run_times": {"relaxation_and_ground_state": ["The learned potential PET-MAD, first guess at the structure, which DFT may not use (36 atoms): 23 s on 4 vCPUs (AMD EPYC).", "r²SCAN+rVV10 single point, 2 runs (36 atoms, 48 k-points, spin-polarised): 8 to 9 s each on 16 vCPUs (AMD EPYC).", "r²SCAN+rVV10 relaxation, 4 runs (36 atoms): from 9 s (18 k-points, 6 steps) to 15 s (48 k-points, 9 steps) on 16 vCPUs (AMD EPYC), summing to 44 s.", "r²SCAN+rVV10 single point with band energies, 2 runs (36 atoms, 48 k-points): 6 s (bands at 6 k-points) and 11 s (bands at 34 k-points) on 16 vCPUs (AMD EPYC).", "Together these used 22 vCPU-minutes."]}}